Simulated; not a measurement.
{"formula": "Sr3LaCr2Mo2O12", "space_group": "Pm", "property": "electric field gradients and quadrupole couplings", "method": {"name": "r²SCAN+U (U = 1 eV on Cr and 2.7 eV on Mo)", "program": "dft", "known_error": "In our tests on 74 crystals, none a known magnet or with a U, 83 quadrupole couplings lay typically 10% from the measured ones, but small ones can be far off, and in four salts with nearly degenerate d orbitals Fe's Mössbauer splittings were mostly 1.6 to 3 times too large."}, "notes": ["The gradients are for atoms at rest. Vzz is the tensor's principal value of largest size. A coupling is the size of eQVzz/h, for the isotope's tabulated quadrupole moment Q (Stone, IAEA, INDC(NDS)-0833, 2021). A site's number counts its element's sites in the structure's order.", "The gradients are those of the magnetic state, whose order, uneven filling of the orbitals or slight distortion can give a site a gradient or an asymmetry that the structure's symmetry forbids. Where it makes a site's atoms differ, the largest is given. An NQR line leaves out the hyperfine field of that order, which would split it.", "The remaining notes are on the crystal's structure and ground state.", "The gap in r²SCAN+U may be too narrow, but a U on Mo or W can also open a gap in a crystal that is really a metal.", "r²SCAN+U can choose the wrong magnetic order, or give one to a crystal that really has none."], "caution": "Some of these results are doubtful; see the notes after them.", "values": {"sites": {"Sr1": {"Vzz_1e21_V_per_m2": -1.84, "asymmetry": 0.89, "isotope": "87Sr", "quadrupole_coupling_size_MHz": 13.6, "highest_NQR_line_MHz": 2.11}, "Sr2": {"Vzz_1e21_V_per_m2": 1.76, "asymmetry": 0.12, "isotope": "87Sr", "quadrupole_coupling_size_MHz": 13.0, "highest_NQR_line_MHz": 2.16}, "Sr3": {"Vzz_1e21_V_per_m2": -3.13, "asymmetry": 0.21, "isotope": "87Sr", "quadrupole_coupling_size_MHz": 23.1, "highest_NQR_line_MHz": 3.83}, "La": {"Vzz_1e21_V_per_m2": -6.95, "asymmetry": 0.18, "Vzz_axis": "along a (towards a neighbouring O)", "isotope": "139La", "quadrupole_coupling_size_MHz": 34.6, "highest_NQR_line_MHz": 7.39}, "Cr1": {"Vzz_1e21_V_per_m2": 3.5, "asymmetry": 0.0, "isotope": "53Cr", "quadrupole_coupling_size_MHz": 12.7, "highest_NQR_line_MHz": 6.35}, "Cr2": {"Vzz_1e21_V_per_m2": -3.01, "asymmetry": 0.07, "isotope": "53Cr", "quadrupole_coupling_size_MHz": 10.9, "highest_NQR_line_MHz": 5.46}, "Mo1": {"Vzz_1e21_V_per_m2": 9.54, "asymmetry": 0.06, "isotope": "95Mo", "quadrupole_coupling_size_MHz": 5.07, "highest_NQR_line_MHz": 1.52}, "Mo2": {"Vzz_1e21_V_per_m2": 13.9, "asymmetry": 0.64, "isotope": "95Mo", "quadrupole_coupling_size_MHz": 7.4, "highest_NQR_line_MHz": 2.08}, "O1": {"Vzz_1e21_V_per_m2": 3.26, "asymmetry": 0.9, "isotope": "17O", "quadrupole_coupling_size_MHz": 2.02, "highest_NQR_line_MHz": 0.542}, "O2": {"Vzz_1e21_V_per_m2": 2.7, "asymmetry": 0.27, "isotope": "17O", "quadrupole_coupling_size_MHz": 1.67, "highest_NQR_line_MHz": 0.494}, "O3": {"Vzz_1e21_V_per_m2": 4.13, "asymmetry": 0.61, "isotope": "17O", "quadrupole_coupling_size_MHz": 2.56, "highest_NQR_line_MHz": 0.721}, "O4": {"Vzz_1e21_V_per_m2": 4.69, "asymmetry": 0.12, "isotope": "17O", "quadrupole_coupling_size_MHz": 2.9, "highest_NQR_line_MHz": 0.867}, "O5": {"Vzz_1e21_V_per_m2": 4.84, "asymmetry": 0.79, "isotope": "17O", "quadrupole_coupling_size_MHz": 2.99, "highest_NQR_line_MHz": 0.82}, "O6": {"Vzz_1e21_V_per_m2": 4.66, "asymmetry": 0.68, "isotope": "17O", "quadrupole_coupling_size_MHz": 2.88, "highest_NQR_line_MHz": 0.804}, "O7": {"Vzz_1e21_V_per_m2": 4.44, "asymmetry": 0.16, "isotope": "17O", "quadrupole_coupling_size_MHz": 2.75, "highest_NQR_line_MHz": 0.82}, "O8": {"Vzz_1e21_V_per_m2": 4.82, "asymmetry": 0.65, "isotope": "17O", "quadrupole_coupling_size_MHz": 2.99, "highest_NQR_line_MHz": 0.837}}}, "structure": {"cell": {"a": 5.616, "b": 5.566, "c": 7.787, "beta": 90.37}, "sites": [["Sr", "1a", 0, 0, 0], ["Sr", "1a", 0.0051, 0, 0.497], ["Sr", "1b", 0.4949, 0.5, 0.499], ["La", "1b", 0.5036, 0.5, 0.0006], ["Cr", "1a", 0.5002, 0, 0.2483], ["Cr", "1b", 1.0001, 0.5, 0.7491], ["Mo", "1a", 0.4987, 0, 0.7469], ["Mo", "1b", 1.0013, 0.5, 0.2511], ["O", "1a", 0.4535, 0, 0.994], ["O", "1a", 0.5491, 0, 0.5062], ["O", "1b", 0.0713, 0.5, 0.9954], ["O", "1b", 0.9412, 0.5, 0.5038], ["O", "2c", 0.251, 0.2509, 0.7239], ["O", "2c", 0.2564, 0.249, 0.2719], ["O", "2c", 0.7419, 0.2516, 0.2174], ["O", "2c", 0.7448, 0.2557, 0.7851]], "relaxed_in": "r²SCAN+U (U = 1 eV on Cr and 2.7 eV on Mo)", "starting_structure": "a calculated one from the Materials Project"}, "ground_state": {"method": "r²SCAN+U", "program": "dft", "energy_above_hull_meV_per_atom": 15, "magnetic_order": "ferrimagnetic"}, "notes_on_the_results": {"notes": ["Where the asymmetry is near 1, Vzz's sign and axis say little.", "The remaining notes are on the crystal's structure and ground state.", "The electrons with a U may settle in several states, and this is the lowest that a search found in this cell."]}, "run_times": {"this_property": ["r²SCAN+U single point with electric field gradients (20 atoms, 150 k-points, spin-polarised): 58 s on 16 vCPUs (AMD EPYC)."]}}